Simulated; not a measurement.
{"material": "amorphous SiO₂/largely crystalline HfO₂ with an oxide layer of 50% Sr and 50% V", "family": "dipole layers between amorphous silica and largely crystalline hafnia", "design": {"dopant": "V", "codopant": "Sr", "share": 50}, "added_cations_1e14_per_cm2": {"Sr": 3.63, "V": 3.63}, "method": "Learned potentials made this structure. NEP89 quenched the two films, and PET-MAD relaxed them, and then, with every mass set to 25 u, melted the middle of the stack at 5000 K, held it at 3200 K for 4.5 ps, cooled it to 1400 K in 9 ps and then to 100 K, and relaxed it. r²SCAN at 500 eV (PAW, Γ point, dipole correction) then relaxed it for up to 12 steps, towards 0.12 eV/Å. Atoms tagged 0 stayed where the potentials put them, and those tagged 2 moved as one body. The undoped stacks' and crystalline oxides' values were calculated beforehand in the DFT code, with the same PAW files. A threshold shift is the vacuum step of a blank, which is the same stack with a layer of HfO₂, less this stack's.", "check_against_measurements": "This method missed its check: for six elements, differences between mean shifts were 0.32 V off, where 0.25 was allowed and predicting no change gives 0.44. That supports a large change's direction, and not its size. The other quantities are unchecked. Measured with Sr alone, in other stacks: the most negative of five caps of unknown dose (Kirsch et al., Applied Physics Letters, 2008), whose shifts were 0.25 to 0.6 V in size (Sivasubramani et al., VLSI Symposium 2007). No measured shift was compared for V.", "limits": "There is no silicon channel, gate metal or fixed charge, and the layer was put at the interface by hand. The potentials have no explicit long-range electrostatics. PET-MAD's energies favour large dipoles more than r²SCAN's do, so it probably exaggerates differences between layers. The slab's free faces can set its gap. The melt's height is fixed by an assumed volume for each oxide, which the added thickness mostly repeats.", "note": "This is one small glass. Its step scatters from glass to glass by 0.6 to 1.2 V, depending on the layer, so only the mean of many is a prediction. A state's shares are as the DFT code divides it among the atoms, and another division would give other shares.", "zero_of_the_shifts": "The blank only adds HfO₂ to HfO₂, which should shift nothing, yet its vacuum step lies 0.26 ± 0.05 V from that of the stack with no layer, for an unknown cause. So the zero of these shifts is unsure by about that much, and those from the blank were mostly more negative than the measured ones.", "threshold_shift_of_all_cells_V": {"mean": -0.648, "standard_error": 0.08, "cells": 126, "mean_from_the_stack_with_no_layer": -0.387}, "r2SCAN": {"vacuum_step_hafnia_less_silica_eV": -1.865, "slab_gap_eV": 1.897, "highest_filled_state_shares": {"O": 0.93, "Si": 0.06, "Hf": 0.0, "Sr": 0.01, "V": 0.0}, "lowest_empty_state_shares": {"O": 0.27, "Si": 0.02, "Hf": 0.0, "Sr": 0.0, "V": 0.7}, "threshold_shift_V": -0.52, "largest_force_left_eV_per_angstrom": 0.079, "dopants": {"Sr": {"effective_coordination_number": 5.2, "oxygen_bond_angstrom": 2.541, "share_of_its_oxygens_on_Si": 0.47, "share_of_its_oxygens_on_Hf": 0.37}, "V": {"effective_coordination_number": 3.79, "oxygen_bond_angstrom": 1.717, "share_of_its_oxygens_on_Si": 0.25, "share_of_its_oxygens_on_Hf": 0.5}}, "Si_O_Si_bridges": 40, "oxygens_on_one_Si": 16, "O_O_bonds": 0}, "structure_from_the_learned_potentials": {"cell_angstrom": [10.5, 10.5, 30.0], "elements": "O Si Si Si O O O Si O O O Si Si O Si O Si Si Si O Si O O Si O O O Si Si O O O O O Si O O Si O O Si O O O O Si O O Si O O O O Si O Si O O O Si Si O O Si O O O O O O O O Hf O O Hf O O O O Hf O O Hf Hf O Hf O O O Hf O Hf O O O O O Hf O Hf O O O Hf O O Hf O O Hf Hf O O Hf O O O O Hf Hf O O O O Hf O Hf O O Hf O O O Hf O O O Hf O Hf O O Hf O O Sr V V O O O Sr Sr O O O O V O O Sr V O O O", "tags": "1110001111100100011011100101100111000101100000110010101100000111001000012121221112122112221111122121211122121111212222112211112222121122222211211111111111111111111111", "positions_angstrom": [[1.683, 4.962, 11.352], [3.231, 4.419, 11.474], [6.627, 7.111, 9.38], [1.159, 3.825, 6.192], [6.919, 7.622, 6.208], [6.469, 1.469, 6.43], [10.248, 3.849, 9.926], [9.702, 2.617, 10.796], [9.701, 10.407, 13.211], [7.711, 10.495, 11.306], [3.26, 8.121, 10.808], [8.874, 3.632, 6.518], [10.361, 4.846, 8.693], [4.428, 2.695, 15.669], [3.841, 4.795, 5.996], [1.033, 4.197, 7.779], [7.846, 0.888, 7.107], [7.266, 1.142, 10.186], [3.276, 9.739, 10.464], [4.77, 3.497, 5.597], [8.404, 6.656, 11.654], [8.122, 2.489, 10.71], [0.764, 5.126, 13.794], [8.081, 8.376, 7.092], [1.217, 0.791, 8.429], [9.635, 5.656, 11.866], [1.856, 8.238, 7.61], [5.92, 8.626, 19.786], [0.538, 10.468, 9.598], [8.982, 2.022, 6.811], [10.392, 9.069, 9.062], [3.279, 3.16, 12.447], [5.723, 7.651, 10.6], [8.905, 8.202, 11.725], [2.26, 1.358, 7.326], [3.602, 4.779, 7.595], [3.718, 9.927, 8.82], [8.535, 9.653, 12.422], [2.317, 4.683, 5.404], [5.764, 1.507, 10.315], [0.381, 4.726, 12.284], [7.567, 8.204, 8.651], [1.594, 2.268, 6.178], [10.159, 4.002, 5.566], [4.715, 6.122, 5.675], [6.066, 3.047, 6.48], [4.113, 5.767, 11.838], [3.823, 0.073, 11.7], [0.318, 7.854, 8.086], [0.245, 6.421, 8.859], [10.248, 1.116, 10.46], [8.157, 9.908, 6.551], [2.18, 1.686, 17.316], [4.162, 3.597, 8.538], [10.404, 3.104, 12.217], [4.437, 7.312, 11.535], [7.372, 3.883, 5.956], [3.384, 2.216, 8.139], [7.768, 0.681, 8.692], [3.17, 9.232, 7.443], [5.41, 7.195, 6.684], [3.887, 4.012, 10.043], [7.706, 6.202, 10.237], [2.688, 0.15, 17.558], [5.585, 6.609, 8.2], [2.811, 0.039, 6.55], [1.664, 10.061, 10.661], [9.612, 7.793, 6.965], [8.996, 4.578, 7.84], [4.389, 8.449, 6.753], [5.712, 3.369, 8.052], [4.824, 7.932, 13.017], [4.219, 10.434, 24.167], [9.981, 7.203, 18.766], [5.691, 10.435, 22.782], [2.91, 10.47, 20.482], [2.926, 8.691, 24.54], [8.211, 6.933, 22.588], [6.893, 3.812, 16.426], [1.969, 3.7, 18.818], [0.517, 1.965, 18.769], [8.215, 3.434, 22.589], [6.977, 8.519, 21.026], [4.219, 3.434, 24.17], [6.803, 5.187, 23.074], [9.673, 5.427, 20.71], [3.334, 3.673, 17.067], [5.686, 6.935, 22.78], [0.12, 1.684, 24.59], [0.12, 8.685, 24.593], [5.745, 1.559, 19.311], [9.929, 3.642, 19.171], [8.406, 3.534, 20.518], [0.191, 8.802, 16.76], [4.57, 3.205, 18.804], [2.966, 10.435, 22.582], [5.367, 8.683, 24.595], [1.951, 8.699, 20.966], [9.471, 3.434, 24.171], [7.986, 5.484, 18.474], [1.553, 5.188, 23.068], [9.054, 9.935, 18.325], [1.864, 5.215, 20.918], [6.262, 1.292, 17.258], [1.556, 1.686, 23.067], [0.435, 6.937, 22.778], [7.114, 3.195, 18.982], [6.806, 1.684, 23.075], [9.598, 1.417, 20.197], [6.87, 1.65, 14.629], [8.792, 3.933, 17.284], [8.417, 6.872, 20.271], [5.691, 3.435, 22.783], [7.072, 5.139, 20.891], [1.555, 8.687, 23.066], [0.44, 10.436, 22.777], [0.118, 5.186, 24.593], [5.364, 5.186, 24.596], [6.268, 7.255, 19.017], [3.259, 3.476, 20.453], [9.469, 6.935, 24.17], [8.217, 10.428, 22.59], [4.39, 5.311, 20.288], [1.788, 1.716, 20.71], [1.395, 10.245, 18.72], [8.402, 10.354, 20.434], [2.964, 3.437, 22.586], [9.474, 10.432, 24.169], [8.177, 5.187, 24.544], [8.18, 1.687, 24.545], [0.589, 5.442, 19.11], [2.924, 5.19, 24.539], [9.44, 8.708, 20.592], [9.355, 4.011, 15.328], [6.804, 8.685, 23.073], [2.959, 6.944, 22.584], [0.438, 3.437, 22.778], [2.927, 1.687, 24.539], [4.216, 6.936, 24.168], [5.368, 1.684, 24.596], [3.096, 6.944, 20.485], [4.371, 8.664, 20.246], [8.177, 8.684, 24.546], [5.951, 5.076, 18.834], [7.095, 1.658, 20.939], [1.06, 2.688, 14.967], [5.254, 1.738, 12.535], [6.411, 7.768, 13.767], [6.113, 2.364, 15.95], [2.935, 9.563, 16.47], [3.892, 0.298, 18.679], [2.247, 4.893, 15.999], [3.258, 7.162, 16.455], [8.917, 0.355, 15.601], [6.5, 10.084, 19.29], [4.576, 5.29, 17.38], [4.324, 1.635, 20.792], [7.408, 9.232, 13.635], [10.4, 8.909, 18.341], [6.097, 7.455, 15.304], [9.681, 2.021, 17.28], [1.568, 1.182, 12.771], [0.588, 4.218, 15.309], [7.33, 6.513, 12.917], [0.086, 4.951, 17.163], [2.17, 6.765, 18.752]]}, "structure_after_r2SCAN": {"cell_angstrom": [10.5, 10.5, 30.0], "elements": "O Si Si Si O O O Si O O O Si Si O Si O Si Si Si O Si O O Si O O O Si Si O O O O O Si O O Si O O Si O O O O Si O O Si O O O O Si O Si O O O Si Si O O Si O O O O O O O O Hf O O Hf O O O O Hf O O Hf Hf O Hf O O O Hf O Hf O O O O O Hf O Hf O O O Hf O O Hf O O Hf Hf O O Hf O O O O Hf Hf O O O O Hf O Hf O O Hf O O O Hf O O O Hf O Hf O O Hf O O Sr V V O O O Sr Sr O O O O V O O Sr V O O O", "tags": "1110001111100100011011100101100111000101100000110010101100000111001000012121221112122112221111122121211122121111212222112211112222121122222211211111111111111111111111", "positions_angstrom": [[1.71, 4.91, 11.246], [3.253, 4.385, 11.456], [6.661, 7.067, 9.357], [1.159, 3.825, 6.192], [6.919, 7.622, 6.208], [6.469, 1.469, 6.43], [10.218, 3.814, 9.901], [9.715, 2.572, 10.786], [9.785, 10.181, 13.15], [7.751, 10.398, 11.274], [3.323, 8.079, 10.784], [8.874, 3.632, 6.518], [10.361, 4.846, 8.693], [4.78, 2.146, 15.313], [3.841, 4.795, 5.996], [1.033, 4.197, 7.779], [7.846, 0.888, 7.107], [7.277, 1.083, 10.199], [3.302, 9.697, 10.449], [4.77, 3.497, 5.597], [8.449, 6.542, 11.571], [8.136, 2.415, 10.749], [0.945, 4.969, 13.732], [8.081, 8.376, 7.092], [1.217, 0.791, 8.429], [9.695, 5.585, 11.867], [1.856, 8.238, 7.61], [6.357, 7.888, 19.395], [0.558, 10.447, 9.588], [8.982, 2.022, 6.811], [10.392, 9.069, 9.062], [3.287, 3.138, 12.43], [5.794, 7.557, 10.628], [8.922, 8.086, 11.609], [2.26, 1.358, 7.326], [3.602, 4.779, 7.595], [3.718, 9.927, 8.82], [8.584, 9.518, 12.34], [2.317, 4.683, 5.404], [5.774, 1.43, 10.33], [0.453, 4.645, 12.231], [7.567, 8.204, 8.651], [1.594, 2.268, 6.178], [10.159, 4.002, 5.566], [4.715, 6.122, 5.675], [6.066, 3.047, 6.48], [4.108, 5.734, 11.872], [3.82, 0.021, 11.7], [0.318, 7.854, 8.086], [0.245, 6.421, 8.859], [10.281, 1.074, 10.473], [8.157, 9.908, 6.551], [2.57, 1.01, 16.993], [4.162, 3.597, 8.538], [10.453, 3.043, 12.184], [4.477, 7.258, 11.527], [7.372, 3.883, 5.956], [3.384, 2.216, 8.139], [7.768, 0.681, 8.692], [3.17, 9.232, 7.443], [5.41, 7.195, 6.684], [3.952, 4.009, 10.046], [7.758, 6.11, 10.149], [3.119, -0.509, 17.21], [5.585, 6.609, 8.2], [2.811, 0.039, 6.55], [1.685, 9.983, 10.621], [9.612, 7.793, 6.965], [8.996, 4.578, 7.84], [4.389, 8.449, 6.753], [5.712, 3.369, 8.052], [4.886, 7.841, 13.025], [4.668, 9.674, 23.82], [10.406, 6.419, 18.524], [6.14, 9.676, 22.435], [3.355, 9.716, 20.122], [3.375, 7.932, 24.192], [8.66, 6.174, 22.24], [7.162, 3.318, 16.336], [2.394, 3.008, 18.495], [0.928, 1.235, 18.431], [8.663, 2.675, 22.242], [7.399, 7.762, 20.65], [4.668, 2.675, 23.822], [7.252, 4.428, 22.726], [10.11, 4.661, 20.457], [3.63, 3.097, 16.728], [6.135, 6.176, 22.433], [0.569, 0.925, 24.243], [0.568, 7.926, 24.245], [6.181, 0.824, 18.929], [10.368, 2.903, 18.887], [8.82, 2.781, 20.196], [0.836, 7.847, 16.566], [4.989, 2.461, 18.389], [3.414, 9.676, 22.234], [5.816, 7.924, 24.248], [2.401, 7.953, 20.618], [9.92, 2.675, 23.823], [8.436, 4.772, 18.233], [2.001, 4.43, 22.721], [9.584, 9.13, 17.963], [2.329, 4.472, 20.6], [6.741, 0.628, 16.832], [2.005, 0.927, 22.719], [0.884, 6.178, 22.43], [7.553, 2.445, 18.666], [7.255, 0.925, 22.728], [10.054, 0.632, 19.845], [7.241, 1.391, 14.318], [9.185, 3.249, 17.014], [8.851, 6.095, 19.986], [6.14, 2.676, 22.436], [7.5, 4.386, 20.571], [2.004, 7.928, 22.718], [0.889, 9.677, 22.429], [0.566, 4.427, 24.245], [5.813, 4.426, 24.248], [6.617, 6.507, 18.625], [3.719, 2.715, 20.097], [9.918, 6.176, 23.822], [8.666, 9.669, 22.242], [4.83, 4.54, 19.922], [2.248, 0.987, 20.349], [1.884, 9.516, 18.39], [8.851, 9.586, 20.077], [3.412, 2.678, 22.238], [9.923, 9.673, 23.822], [8.626, 4.428, 24.196], [8.629, 0.928, 24.197], [1.04, 4.708, 18.897], [3.372, 4.431, 24.192], [9.885, 7.964, 20.29], [9.66, 3.545, 15.095], [7.253, 7.926, 22.726], [3.408, 6.185, 22.236], [0.887, 2.678, 22.43], [3.376, 0.928, 24.191], [4.665, 6.177, 23.821], [5.816, 0.925, 24.248], [3.587, 6.205, 20.15], [4.816, 7.965, 19.891], [8.626, 7.925, 24.198], [6.361, 4.336, 18.418], [7.539, 0.881, 20.583], [1.464, 2.342, 14.794], [5.229, 1.702, 12.533], [6.478, 7.599, 13.718], [6.458, 1.874, 15.68], [3.358, 8.986, 16.051], [4.345, -0.397, 18.311], [2.603, 4.446, 15.76], [3.657, 6.608, 16.11], [8.945, -0.332, 15.555], [6.954, 9.334, 18.88], [4.89, 4.645, 17.069], [4.794, 0.909, 20.43], [7.504, 9.032, 13.589], [10.93, 8.083, 18.095], [6.25, 7.195, 15.255], [10.045, 1.337, 16.962], [1.565, 0.995, 12.709], [0.904, 3.848, 15.123], [7.362, 6.374, 12.824], [0.481, 4.272, 16.94], [2.577, 6.076, 18.483]]}, "run_times": ["melt and quench of 2 cells with the learned potential PET-MAD, 64 runs (166 atoms): 2,007 to 5,670 s each on 4 vCPUs (AMD EPYC, Intel Xeon).", "r²SCAN relaxation, 128 runs (166 atoms): 115 to 1,144 s each on 16 vCPUs (AMD EPYC, Intel Xeon).", "HSE06 single point, 4 runs (166 atoms): 723 to 1,045 s each on 16 vCPUs (AMD EPYC, Intel Xeon)."]}